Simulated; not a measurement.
{"formula": "C10H12CuN2O8S2", "space_group": "P2_1/c", "property": "band gap", "method": {"name": "HSE06, without phonons or spin–orbit coupling", "program": "dft", "known_error": "In our tests on nine magnetic oxides of copper, HSE06's gap was always wider than the measured one, by 1.4 eV on average."}, "notes": ["The least direct gap is taken within one spin.", "HSE06's band edges were sought on its k-mesh, at points where the ground state's bands lie at or near their edges, and where its own levels pointed to a narrower gap. So a place that symmetry doesn't fix is usually taken from those bands, and is only rough.", "Excitations within a partly filled d shell can absorb light far below this gap.", "Coordinates of k are in the reciprocal axes of the conventional cell.", "The remaining notes are on the crystal's structure and ground state.", "r²SCAN binds monovalent Cu in oxides too weakly against divalent Cu and the metal, by about 0.1 eV for each Cu atom in our test against measurement. So it makes Cu₂O unstable against CuO and Cu, though the real one is stable.", "r²SCAN+rVV10 can choose the wrong magnetic order, or give one to a crystal that really has none."], "caution": "The crystal's structure or ground state is in some doubt; see the notes after the results.", "values": {"band_gap_eV": 4.36, "gap_type": "between opposite spins", "valence_top_at": "Γ", "conduction_bottom_at": "near k = (0.06, 0.02, −0.42)", "least_direct_gap_eV": 4.56, "least_direct_gap_at": "near k = (0.2, 0, −0.4)", "sizes_of_the_largest_moments_within_atomic_spheres_μB": {"Cu": 0.75}}, "structure": {"cell": {"a": 8.931, "b": 8.743, "c": 9.999, "beta": 119.63}, "sites": [["N", "4e", 0.1358, 0.0368, 0.2244], ["H", "4e", 0.0336, 0.6473, 0.783], ["H", "4e", 0.2167, 0.5148, 0.3991], ["H", "4e", 0.246, 0.2253, 0.1841], ["H", "4e", 0.2877, 0.5795, 0.5655], ["H", "4e", 0.4299, 0.1103, 0.6568], ["H", "4e", 0.4422, 0.2196, 0.9629], ["Cu", "2a", 0, 0, 0], ["C", "4e", 0.1258, 0.5544, 0.8275], ["C", "4e", 0.229, 0.5295, 0.9838], ["C", "4e", 0.2463, 0.1549, 0.2731], ["C", "4e", 0.3464, 0.0902, 0.5352], ["C", "4e", 0.3541, 0.1847, 0.4278], ["O", "4e", 0.0467, 0.7209, 0.0437], ["O", "4e", 0.2213, 0.0066, 0.9976], ["O", "4e", 0.2442, 0.5452, 0.246], ["O", "4e", 0.3572, 0.7404, 0.6689], ["S", "4e", 0.2161, 0.6487, 0.1214]], "relaxed_in": "r²SCAN+rVV10", "starting_structure": "a measured one from the Crystallography Open Database"}, "ground_state": {"method": "r²SCAN+rVV10", "program": "dft", "energy_above_hull_meV_per_atom": 223, "band_gap_eV": 1.96, "magnetic_order": "ferromagnetic", "kind_of_order_is_decided_in_this_method": false}, "notes_on_the_results": {"notes": ["The valence top is in the majority spin, and the conduction bottom in the other.", "At their nearest, the two edges' k-points lie 0.29 Å⁻¹ apart.", "The remaining notes are on the crystal's structure and ground state.", "The magnetic order is undecided, since the lowest states are too close to rank with confidence.", "The gap depends on the order: in r²SCAN+rVV10 and on the same k-points, another state, with opposed spins and no net moment, has a gap that is 0.06 eV wider."]}, "run_times": {"this_property": ["HSE06 single point with band energies (70 atoms, 20 k-points, bands at 8 k-points, spin-polarised): 1.8 min on 32 vCPUs (AMD EPYC)."]}}